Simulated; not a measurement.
{"material": "amorphous Al₀.₇B₀.₃O₁.₅ on GaN", "family": "amorphous insulators on GaN and silicon carbide", "design": {"channel": "GaN", "host": "Al", "guest": "B", "share": 0.3, "nitrogen": 0}, "what": "one periodic stack of amorphous Al₀.₇B₀.₃O₁.₅ and GaN(0001), with two interfaces", "formula": "Al38Ga120B16H18N120O90", "method": "Quenched from the melt with the learned potential PET-MAD, and partly relaxed in r²SCAN with the channel's inner planes held. The barriers use this stack's line-up, HSE06 edges for the channel, and dielectric-dependent PBE0 edges for the vibrating glass. The channel is two mirrored halves, whose backs are capped with hydrogen and face each other across a gap.", "check_against_measurements": {"summary": "Barriers for holes were compared with 18 photoemission values from three groups, mostly of simple oxides on GaN. A change of insulator within one group's values was 0.63 eV off, against 1.03 eV for predicting no change, but among the metal oxides alone it was hardly better than predicting no change. Barriers for electrons failed the same check (1.6 eV off, no better than no change), and oxynitrides, the interface's own dipole and the other properties are unchecked.", "properties": {"barrier for holes": {"bar": "missed, with an error in a change of 0.63 eV, where 0.5 was allowed and predicting no change gives 1.03", "least_change_taken_as_resolved": "0.65 eV"}}, "failed": {"barrier for electrons": "an error in a change of 1.63 eV, against a bar of 0.50 and 1.60 for predicting no change"}}, "known_limit": "Against 12 measured cases on GaN and SiC, ten of this method's conduction edges were within about 0.8 eV, as often high as low. MgO's was about 3 eV too low, and that of an oxide of Al and Ti 1.5 eV too high. So a change in the barrier for electrons between insulators was no better than predicting none.", "caveats": ["By our own rule, a cell is partly crystallised if its cations' strongest Bragg peak is over half a perfect crystal's. Glassy ones have 0.15 to 0.4 of it, and some lie between.", "The hybrid's gaps of these glasses can miss those of real films by about 2 eV either way. Silica's is 9.9 eV against a measured 8.9 (Afanas'ev and Stesmans, 2000), and MgO's barriers on GaN are 2.3 eV for holes and 0.1 for electrons, against a measured 1.2 and 2.8 (Supardan and colleagues, 2019)."], "against_photoemission": "This very pair wasn't compared. In the check's Al₂O₃ on GaN, the insulator's conduction edge over the channel's valence edge is 0.13 eV above the median of 3 series of measurements (whose values span 0.8 eV), and the barrier for holes is within 0.1 eV of the median of 2 series of measurements (whose values span 0.8 eV). This design may miss by another amount.", "quench_ps": 13.8, "partly_crystallised": false, "strongest_bragg_peak_of_the_cations": 0.29, "barriers_ev": {"electrons": 3.165, "holes": 1.841}, "r2scan_gap_at_one_k_point_ev": 1.553, "largest_force_left_ev_angstrom": 0.14, "structure_from_learned_potential": {"lattice_angstrom": [[9.567, 5.524, 0.0], [-9.567, 5.524, 0.0], [0.0, 0.0, 47.031]], "sites_fractional": [["Ga", 0.9975, 0.4998, 0.5958], ["Ga", 0.1566, 0.8259, 0.5979], ["Ga", 0.9935, 0.9961, 0.5962], ["Ga", 0.1622, 0.3269, 0.5967], ["Ga", 0.3329, 0.6754, 0.597], ["Ga", 0.3217, 0.1529, 0.5934], ["Ga", 0.4881, 0.4867, 0.5981], ["Ga", 0.6633, 0.8288, 0.5977], ["Ga", 0.4953, 0.9968, 0.5944], ["Ga", 0.6676, 0.3315, 0.594], ["Ga", 0.8218, 0.6578, 0.5964], ["Ga", 0.8403, 0.1694, 0.5963], ["N", 0.1631, 0.6646, 0.5829], ["N", 0.3261, 0.9878, 0.5819], ["N", 0.1604, 0.164, 0.5813], ["N", 0.3286, 0.5006, 0.5856], ["N", 0.5018, 0.834, 0.5822], ["N", 0.495, 0.3242, 0.5827], ["N", 0.6549, 0.6571, 0.5838], ["N", 0.8266, 0.998, 0.5832], ["N", 0.6678, 0.1633, 0.5837], ["N", 0.8306, 0.4968, 0.5814], ["N", 0.9901, 0.8259, 0.5827], ["N", 0.0018, 0.3356, 0.5823], ["Ga", 0.1664, 0.667, 0.5416], ["Ga", 0.3318, 0.9974, 0.5407], ["Ga", 0.1651, 0.1664, 0.5406], ["Ga", 0.3329, 0.5004, 0.5423], ["Ga", 0.5008, 0.8331, 0.5412], ["Ga", 0.4995, 0.3328, 0.5411], ["Ga", 0.6653, 0.6655, 0.542], ["Ga", 0.8323, 0.9994, 0.5417], ["Ga", 0.6674, 0.1661, 0.5412], ["Ga", 0.8337, 0.5005, 0.5406], ["Ga", 0.9989, 0.8323, 0.5416], ["Ga", 0.0007, 0.3341, 0.5411], ["N", 0.0, 0.5, 0.5277], ["N", 0.1667, 0.8333, 0.5277], ["N", 0.0, 0.0, 0.5277], ["N", 0.1667, 0.3333, 0.5277], ["N", 0.3333, 0.6667, 0.5277], ["N", 0.3333, 0.1667, 0.5277], ["N", 0.5, 0.5, 0.5277], ["N", 0.6667, 0.8333, 0.5277], ["N", 0.5, 0.0, 0.5277], ["N", 0.6667, 0.3333, 0.5277], ["N", 0.8333, 0.6667, 0.5277], ["N", 0.8333, 0.1667, 0.5277], ["Ga", 0.0, 0.5, 0.4861], ["Ga", 0.1667, 0.8333, 0.4861], ["Ga", 0.0, 0.0, 0.4861], ["Ga", 0.1667, 0.3333, 0.4861], ["Ga", 0.3333, 0.6667, 0.4861], ["Ga", 0.3333, 0.1667, 0.4861], ["Ga", 0.5, 0.5, 0.4861], ["Ga", 0.6667, 0.8333, 0.4861], ["Ga", 0.5, 0.0, 0.4861], ["Ga", 0.6667, 0.3333, 0.4861], ["Ga", 0.8333, 0.6667, 0.4861], ["Ga", 0.8333, 0.1667, 0.4861], ["N", 0.1667, 0.6667, 0.4725], ["N", 0.3333, 1.0, 0.4725], ["N", 0.1667, 0.1667, 0.4725], ["N", 0.3333, 0.5, 0.4725], ["N", 0.5, 0.8333, 0.4725], ["N", 0.5, 0.3333, 0.4725], ["N", 0.6667, 0.6667, 0.4725], ["N", 0.8333, 1.0, 0.4725], ["N", 0.6667, 0.1667, 0.4725], ["N", 0.8333, 0.5, 0.4725], ["N", 0.0, 0.8333, 0.4725], ["N", 1.0, 0.3333, 0.4725], ["Ga", 0.1667, 0.6667, 0.4309], ["Ga", 0.3333, 1.0, 0.4309], ["Ga", 0.1667, 0.1667, 0.4309], ["Ga", 0.3333, 0.5, 0.4309], ["Ga", 0.5, 0.8333, 0.4309], ["Ga", 0.5, 0.3333, 0.4309], ["Ga", 0.6667, 0.6667, 0.4309], ["Ga", 0.8333, 1.0, 0.4309], ["Ga", 0.6667, 0.1667, 0.4309], ["Ga", 0.8333, 0.5, 0.4309], ["Ga", 0.0, 0.8333, 0.4309], ["Ga", 1.0, 0.3333, 0.4309], ["N", 0.0, 0.5, 0.4173], ["N", 0.1667, 0.8333, 0.4173], ["N", 0.0, 0.0, 0.4173], ["N", 0.1667, 0.3333, 0.4173], ["N", 0.3333, 0.6667, 0.4173], ["N", 0.3333, 0.1667, 0.4173], ["N", 0.5, 0.5, 0.4173], ["N", 0.6667, 0.8333, 0.4173], ["N", 0.5, 0.0, 0.4173], ["N", 0.6667, 0.3333, 0.4173], ["N", 0.8333, 0.6667, 0.4173], ["N", 0.8333, 0.1667, 0.4173], ["Ga", 0.0, 0.5, 0.3757], ["Ga", 0.1667, 0.8333, 0.3757], ["Ga", 0.0, 0.0, 0.3757], ["Ga", 0.1667, 0.3333, 0.3757], ["Ga", 0.3333, 0.6667, 0.3757], ["Ga", 0.3333, 0.1667, 0.3757], ["Ga", 0.5, 0.5, 0.3757], ["Ga", 0.6667, 0.8333, 0.3757], ["Ga", 0.5, 0.0, 0.3757], ["Ga", 0.6667, 0.3333, 0.3757], ["Ga", 0.8333, 0.6667, 0.3757], ["Ga", 0.8333, 0.1667, 0.3757], ["N", 0.1667, 0.6667, 0.3621], ["N", 0.3333, 1.0, 0.3621], ["N", 0.1667, 0.1667, 0.3621], ["N", 0.3333, 0.5, 0.3621], ["N", 0.5, 0.8333, 0.3621], ["N", 0.5, 0.3333, 0.3621], ["N", 0.6667, 0.6667, 0.3621], ["N", 0.8333, 1.0, 0.3621], ["N", 0.6667, 0.1667, 0.3621], ["N", 0.8333, 0.5, 0.3621], ["N", 0.0, 0.8333, 0.3621], ["N", 1.0, 0.3333, 0.3621], ["H", 0.3333, 1.0, 0.3404], ["H", 0.1667, 0.1667, 0.3404], ["H", 0.3333, 0.5, 0.3404], ["H", 0.5, 0.8333, 0.3404], ["H", 0.6667, 0.6667, 0.3404], ["H", 0.6667, 0.1667, 0.3404], ["H", 0.8333, 0.5, 0.3404], ["H", 0.0, 0.8333, 0.3404], ["H", 1.0, 0.3333, 0.3404], ["Ga", 0.0018, 0.495, 0.995], ["Ga", 0.1679, 0.8311, 0.0012], ["Ga", 0.9927, 0.991, 0.0023], ["Ga", 0.1661, 0.3319, 0.0036], ["Ga", 0.3414, 0.6702, 0.9988], ["Ga", 0.3254, 0.1635, 0.9982], ["Ga", 0.5065, 0.504, 0.998], ["Ga", 0.6682, 0.8397, 0.0039], ["Ga", 0.4958, 0.0003, 0.0035], ["Ga", 0.6664, 0.3262, 0.9966], ["Ga", 0.8363, 0.6663, 0.9985], ["Ga", 0.8414, 0.1647, 0.0015], ["N", 0.1688, 0.6617, 0.0117], ["N", 0.328, 0.0025, 0.0149], ["N", 0.1614, 0.1613, 0.0144], ["N", 0.3382, 0.5, 0.0124], ["N", 0.4987, 0.8336, 0.0161], ["N", 0.4995, 0.3313, 0.0107], ["N", 0.6701, 0.669, 0.0127], ["N", 0.835, 0.002, 0.0171], ["N", 0.673, 0.1677, 0.0126], ["N", 0.8331, 0.4956, 0.0111], ["N", 0.9986, 0.8271, 0.0145], ["N", 0.0007, 0.3348, 0.0142], ["Ga", 0.1665, 0.6649, 0.054], ["Ga", 0.3318, 0.0005, 0.0557], ["Ga", 0.1663, 0.1651, 0.0556], ["Ga", 0.3352, 0.5012, 0.0548], ["Ga", 0.4993, 0.8329, 0.0564], ["Ga", 0.5001, 0.3327, 0.0538], ["Ga", 0.6677, 0.6665, 0.0549], ["Ga", 0.834, 0.001, 0.057], ["Ga", 0.6683, 0.1679, 0.0549], ["Ga", 0.8339, 0.4991, 0.0535], ["Ga", 0.9993, 0.8319, 0.0555], ["Ga", 0.9995, 0.3344, 0.0554], ["N", 0.0, 0.5, 0.0688], ["N", 0.1667, 0.8333, 0.0688], ["N", 0.0, 0.0, 0.0688], ["N", 0.1667, 0.3333, 0.0688], ["N", 0.3333, 0.6667, 0.0688], ["N", 0.3333, 0.1667, 0.0688], ["N", 0.5, 0.5, 0.0688], ["N", 0.6667, 0.8333, 0.0688], ["N", 0.5, 0.0, 0.0688], ["N", 0.6667, 0.3333, 0.0688], ["N", 0.8333, 0.6667, 0.0688], ["N", 0.8333, 0.1667, 0.0688], ["Ga", 0.0, 0.5, 0.1104], ["Ga", 0.1667, 0.8333, 0.1104], ["Ga", 0.0, 0.0, 0.1104], ["Ga", 0.1667, 0.3333, 0.1104], ["Ga", 0.3333, 0.6667, 0.1104], ["Ga", 0.3333, 0.1667, 0.1104], ["Ga", 0.5, 0.5, 0.1104], ["Ga", 0.6667, 0.8333, 0.1104], ["Ga", 0.5, 0.0, 0.1104], ["Ga", 0.6667, 0.3333, 0.1104], ["Ga", 0.8333, 0.6667, 0.1104], ["Ga", 0.8333, 0.1667, 0.1104], ["N", 0.1667, 0.6667, 0.1241], ["N", 0.3333, 1.0, 0.1241], ["N", 0.1667, 0.1667, 0.1241], ["N", 0.3333, 0.5, 0.1241], ["N", 0.5, 0.8333, 0.1241], ["N", 0.5, 0.3333, 0.1241], ["N", 0.6667, 0.6667, 0.1241], ["N", 0.8333, 1.0, 0.1241], ["N", 0.6667, 0.1667, 0.1241], ["N", 0.8333, 0.5, 0.1241], ["N", 0.0, 0.8333, 0.1241], ["N", 1.0, 0.3333, 0.1241], ["Ga", 0.1667, 0.6667, 0.1657], ["Ga", 0.3333, 1.0, 0.1657], ["Ga", 0.1667, 0.1667, 0.1657], ["Ga", 0.3333, 0.5, 0.1657], ["Ga", 0.5, 0.8333, 0.1657], ["Ga", 0.5, 0.3333, 0.1657], ["Ga", 0.6667, 0.6667, 0.1657], ["Ga", 0.8333, 1.0, 0.1657], ["Ga", 0.6667, 0.1667, 0.1657], ["Ga", 0.8333, 0.5, 0.1657], ["Ga", 0.0, 0.8333, 0.1657], ["Ga", 1.0, 0.3333, 0.1657], ["N", 0.0, 0.5, 0.1793], ["N", 0.1667, 0.8333, 0.1793], ["N", 0.0, 0.0, 0.1793], ["N", 0.1667, 0.3333, 0.1793], ["N", 0.3333, 0.6667, 0.1793], ["N", 0.3333, 0.1667, 0.1793], ["N", 0.5, 0.5, 0.1793], ["N", 0.6667, 0.8333, 0.1793], ["N", 0.5, 0.0, 0.1793], ["N", 0.6667, 0.3333, 0.1793], ["N", 0.8333, 0.6667, 0.1793], ["N", 0.8333, 0.1667, 0.1793], ["Ga", 0.0, 0.5, 0.2209], ["Ga", 0.1667, 0.8333, 0.2209], ["Ga", 0.0, 0.0, 0.2209], ["Ga", 0.1667, 0.3333, 0.2209], ["Ga", 0.3333, 0.6667, 0.2209], ["Ga", 0.3333, 0.1667, 0.2209], ["Ga", 0.5, 0.5, 0.2209], ["Ga", 0.6667, 0.8333, 0.2209], ["Ga", 0.5, 0.0, 0.2209], ["Ga", 0.6667, 0.3333, 0.2209], ["Ga", 0.8333, 0.6667, 0.2209], ["Ga", 0.8333, 0.1667, 0.2209], ["N", 0.1667, 0.6667, 0.2345], ["N", 0.3333, 1.0, 0.2345], ["N", 0.1667, 0.1667, 0.2345], ["N", 0.3333, 0.5, 0.2345], ["N", 0.5, 0.8333, 0.2345], ["N", 0.5, 0.3333, 0.2345], ["N", 0.6667, 0.6667, 0.2345], ["N", 0.8333, 1.0, 0.2345], ["N", 0.6667, 0.1667, 0.2345], ["N", 0.8333, 0.5, 0.2345], ["N", 0.0, 0.8333, 0.2345], ["N", 1.0, 0.3333, 0.2345], ["H", 0.3333, 1.0, 0.2562], ["H", 0.1667, 0.1667, 0.2562], ["H", 0.3333, 0.5, 0.2562], ["H", 0.5, 0.8333, 0.2562], ["H", 0.6667, 0.6667, 0.2562], ["H", 0.6667, 0.1667, 0.2562], ["H", 0.8333, 0.5, 0.2562], ["H", 0.0, 0.8333, 0.2562], ["H", 1.0, 0.3333, 0.2562], ["O", 0.8606, 0.2098, 0.7301], ["Al", 0.7804, 0.7244, 0.6899], ["Al", 0.5288, 0.7439, 0.8789], ["O", 0.6852, 0.4852, 0.9065], ["Al", 0.2677, 0.2976, 0.9355], ["Al", 0.4654, 0.619, 0.9351], ["Al", 0.5039, 0.2582, 0.7397], ["O", 0.0284, 0.6498, 0.7438], ["O", 0.3449, 0.4431, 0.8625], ["O", 0.1757, 0.0954, 0.6774], ["O", 0.6547, 0.0469, 0.9254], ["O", 0.3482, 0.9936, 0.9177], ["B", 0.6219, 0.8234, 0.6634], ["O", 0.0125, 0.231, 0.784], ["O", 0.0165, 0.2993, 0.6779], ["O", 0.4578, 0.4133, 0.6363], ["Al", 0.3241, 0.2299, 0.6546], ["O", 0.11, 0.1922, 0.7295], ["B", 0.4383, 0.5367, 0.8409], ["O", 0.819, 0.6708, 0.7231], ["O", 0.2748, 0.4088, 0.7664], ["Al", 0.9875, 0.4769, 0.9208], ["Al", 0.4572, 0.4855, 0.7807], ["Al", 0.5713, 0.1684, 0.6567], ["O", 0.9528, 0.4022, 0.7952], ["O", 0.82, 0.3476, 0.9091], ["Al", 0.8519, 0.124, 0.7634], ["Al", 0.4061, 0.0628, 0.885], ["Al", 0.7051, 0.3744, 0.8792], ["B", 0.3195, 0.7892, 0.8606], ["O", 0.3278, 0.8811, 0.7334], ["O", 0.5197, 0.6513, 0.7668], ["O", 0.1639, 0.966, 0.8236], ["O", 0.542, 0.5297, 0.9573], ["O", 0.8104, 0.9538, 0.9238], ["O", 0.5551, 0.3877, 0.8607], ["Al", 0.6209, 0.446, 0.6519], ["O", 0.2999, 0.6376, 0.7577], ["O", 0.8357, 0.641, 0.9581], ["O", 0.8372, 0.156, 0.8734], ["O", 0.1526, 0.3086, 0.9643], ["O", 0.7229, 0.2125, 0.6769], ["Al", 0.2547, 0.5045, 0.8876], ["B", 0.2463, 0.1088, 0.8101], ["O", 0.9731, 0.6522, 0.8146], ["O", 0.4959, 0.0082, 0.6367], ["O", 0.1367, 0.4467, 0.7312], ["O", 0.9135, 0.9326, 0.9666], ["O", 0.4001, 0.1817, 0.8161], ["Al", 0.9628, 0.7648, 0.7469], ["O", 0.8395, 0.4072, 0.8535], ["O", 0.6978, 0.3802, 0.8041], ["B", 0.231, 0.4898, 0.7515], ["Al", 0.1987, 0.7313, 0.7534], ["Al", 0.2849, 0.0072, 0.7568], ["O", 0.9487, 0.7895, 0.6743], ["B", 0.7321, 0.9928, 0.8077], ["B", 0.8209, 0.9699, 0.9552], ["O", 0.5224, 0.6724, 0.8444], ["B", 0.4558, 0.7161, 0.7568], ["Al", 0.0762, 0.9436, 0.6527], ["Al", 0.384, 0.2875, 0.8445], ["O", 0.4076, 0.9245, 0.8665], ["Al", 0.6804, 0.4926, 0.9433], ["O", 0.0011, 0.4579, 0.9577], ["Al", 0.0328, 0.2868, 0.7146], ["O", 0.8843, 0.5004, 0.6811], ["O", 0.9708, 0.9871, 0.6337], ["O", 0.1473, 0.2946, 0.6369], ["O", 0.693, 0.8135, 0.6856], ["Al", 0.8669, 0.4744, 0.816], ["O", 0.6414, 0.7984, 0.6359], ["O", 0.509, 0.3747, 0.7661], ["O", 0.0167, 0.6414, 0.9144], ["O", 0.275, 0.151, 0.9595], ["O", 0.0291, 0.3155, 0.8333], ["O", 0.4763, 0.1288, 0.7659], ["O", 0.0999, 0.804, 0.6359], ["B", 0.6808, 0.9458, 0.9117], ["O", 0.6748, 0.3336, 0.7239], ["O", 0.6755, 0.9231, 0.8809], ["O", 0.5485, 0.811, 0.9194], ["O", 0.4355, 0.4581, 0.8175], ["O", 0.5184, 0.8579, 0.6694], ["O", 0.073, 0.4318, 0.8903], ["O", 0.3469, 0.7591, 0.6322], ["Al", 0.6657, 0.213, 0.9246], ["O", 0.2187, 0.111, 0.7796], ["Al", 0.1367, 0.0531, 0.8532], ["O", 0.2262, 0.741, 0.8396], ["O", 0.0608, 0.9169, 0.9231], ["O", 0.5388, 0.6137, 0.8999], ["Al", 0.9518, 0.6469, 0.653], ["O", 0.4833, 0.2518, 0.6697], ["O", 0.9928, 0.0032, 0.8728], ["O", 0.5793, 0.2011, 0.8917], ["O", 0.981, 0.5101, 0.6349], ["O", 0.1458, 0.8353, 0.9628], ["O", 0.9003, 0.2348, 0.6353], ["O", 0.2959, 0.4794, 0.9232], ["Al", 0.1491, 0.2165, 0.7677], ["B", 0.0004, 0.323, 0.806], ["Al", 0.518, 0.4482, 0.8926], ["O", 0.8787, 0.9857, 0.7561], ["O", 0.6647, 0.5346, 0.6846], ["Al", 0.7769, 0.5049, 0.7089], ["O", 0.657, 0.3249, 0.9557], ["O", 0.3414, 0.6882, 0.8778], ["O", 0.3992, 0.3167, 0.914], ["O", 0.6967, 0.0058, 0.8348], ["B", 0.0263, 0.2678, 0.6498], ["O", 0.5169, 0.8419, 0.7442], ["O", 0.7841, 0.9047, 0.8026], ["Al", 0.7092, 0.1943, 0.7139], ["O", 0.6825, 0.324, 0.635], ["O", 0.4667, 0.9948, 0.9662], ["O", 0.2697, 0.0977, 0.63], ["B", 0.0333, 0.2105, 0.9508], ["B", 0.8477, 0.891, 0.7781], ["O", 0.3056, 0.1326, 0.869], ["O", 0.5565, 0.0424, 0.7186], ["Al", 0.1371, 0.793, 0.8158], ["Al", 0.9429, 0.3304, 0.8637], ["Al", 0.2335, 0.9915, 0.9411], ["Al", 0.1687, 0.081, 0.7144], ["B", 0.7457, 0.0368, 0.8615], ["O", 0.6837, 0.9116, 0.9672], ["O", 0.8993, 0.1436, 0.9616], ["O", 0.8863, 0.7943, 0.7762], ["B", 0.4679, 0.9231, 0.7318], ["O", 0.0739, 0.1772, 0.9253], ["O", 0.7174, 0.0719, 0.7871], ["O", 0.7829, 0.5968, 0.6345], ["B", 0.4484, 0.8661, 0.6464], ["O", 0.3393, 0.1531, 0.7264], ["O", 0.4144, 0.7065, 0.9621], ["O", 0.1096, 0.9302, 0.7351], ["Al", 0.5415, 0.2591, 0.7929], ["Al", 0.9999, 0.746, 0.9383], ["Al", 0.5212, 0.8941, 0.9493], ["O", 0.2219, 0.8498, 0.7811], ["Al", 0.9813, 0.0046, 0.9085], ["Al", 0.8618, 0.36, 0.6566], ["O", 0.2037, 0.1928, 0.827]]}, "structure_after_r2scan": {"lattice_angstrom": [[9.567, 5.524, 0.0], [-9.567, 5.524, 0.0], [0.0, 0.0, 47.031]], "sites_fractional": [["Ga", 0.0008, 0.5012, 0.5962], ["Ga", 0.1613, 0.8285, 0.5976], ["Ga", 0.9976, 0.998, 0.5964], ["Ga", 0.1656, 0.329, 0.5966], ["Ga", 0.337, 0.678, 0.5974], ["Ga", 0.3263, 0.1558, 0.5933], ["Ga", 0.4923, 0.4883, 0.5985], ["Ga", 0.6672, 0.8305, 0.5976], ["Ga", 0.4992, 0.999, 0.5948], ["Ga", 0.6713, 0.3333, 0.5945], ["Ga", 0.8266, 0.6599, 0.5967], ["Ga", 0.843, 0.1711, 0.5965], ["N", 0.1669, 0.6663, 0.5831], ["N", 0.3303, 0.99, 0.5819], ["N", 0.1643, 0.1659, 0.5813], ["N", 0.3328, 0.5029, 0.5858], ["N", 0.5054, 0.8362, 0.5823], ["N", 0.4989, 0.3267, 0.5827], ["N", 0.6589, 0.6586, 0.5841], ["N", 0.8307, 0.9999, 0.5834], ["N", 0.6709, 0.1651, 0.5836], ["N", 0.8342, 0.4984, 0.5816], ["N", 0.994, 0.8277, 0.5827], ["N", 0.0045, 0.337, 0.5823], ["Ga", 0.1667, 0.667, 0.5417], ["Ga", 0.3323, 0.9976, 0.5408], ["Ga", 0.1655, 0.1665, 0.5407], ["Ga", 0.3335, 0.5008, 0.5425], ["Ga", 0.5011, 0.8335, 0.5413], ["Ga", 0.5001, 0.3332, 0.5412], ["Ga", 0.6657, 0.6655, 0.5421], ["Ga", 0.8328, 0.9998, 0.5418], ["Ga", 0.6677, 0.1663, 0.5414], ["Ga", 0.8341, 0.5007, 0.5408], ["Ga", 0.9991, 0.8325, 0.5417], ["Ga", 0.001, 0.3344, 0.5411], ["N", 0.0, 0.5, 0.5277], ["N", 0.1667, 0.8333, 0.5277], ["N", 0.0, 0.0, 0.5277], ["N", 0.1667, 0.3333, 0.5277], ["N", 0.3333, 0.6667, 0.5277], ["N", 0.3333, 0.1667, 0.5277], ["N", 0.5, 0.5, 0.5277], ["N", 0.6667, 0.8333, 0.5277], ["N", 0.5, 0.0, 0.5277], ["N", 0.6667, 0.3333, 0.5277], ["N", 0.8333, 0.6667, 0.5277], ["N", 0.8333, 0.1667, 0.5277], ["Ga", 0.0, 0.5, 0.4861], ["Ga", 0.1667, 0.8333, 0.4861], ["Ga", 0.0, 0.0, 0.4861], ["Ga", 0.1667, 0.3333, 0.4861], ["Ga", 0.3333, 0.6667, 0.4861], ["Ga", 0.3333, 0.1667, 0.4861], ["Ga", 0.5, 0.5, 0.4861], ["Ga", 0.6667, 0.8333, 0.4861], ["Ga", 0.5, 0.0, 0.4861], ["Ga", 0.6667, 0.3333, 0.4861], ["Ga", 0.8333, 0.6667, 0.4861], ["Ga", 0.8333, 0.1667, 0.4861], ["N", 0.1667, 0.6667, 0.4725], ["N", 0.3333, 1.0, 0.4725], ["N", 0.1667, 0.1667, 0.4725], ["N", 0.3333, 0.5, 0.4725], ["N", 0.5, 0.8333, 0.4725], ["N", 0.5, 0.3333, 0.4725], ["N", 0.6667, 0.6667, 0.4725], ["N", 0.8333, 1.0, 0.4725], ["N", 0.6667, 0.1667, 0.4725], ["N", 0.8333, 0.5, 0.4725], ["N", 0.0, 0.8333, 0.4725], ["N", 1.0, 0.3333, 0.4725], ["Ga", 0.1667, 0.6667, 0.4309], ["Ga", 0.3333, 1.0, 0.4309], ["Ga", 0.1667, 0.1667, 0.4309], ["Ga", 0.3333, 0.5, 0.4309], ["Ga", 0.5, 0.8333, 0.4309], ["Ga", 0.5, 0.3333, 0.4309], ["Ga", 0.6667, 0.6667, 0.4309], ["Ga", 0.8333, 1.0, 0.4309], ["Ga", 0.6667, 0.1667, 0.4309], ["Ga", 0.8333, 0.5, 0.4309], ["Ga", 0.0, 0.8333, 0.4309], ["Ga", 1.0, 0.3333, 0.4309], ["N", 0.0, 0.5, 0.4173], ["N", 0.1667, 0.8333, 0.4173], ["N", 0.0, 0.0, 0.4173], ["N", 0.1667, 0.3333, 0.4173], ["N", 0.3333, 0.6667, 0.4173], ["N", 0.3333, 0.1667, 0.4173], ["N", 0.5, 0.5, 0.4173], ["N", 0.6667, 0.8333, 0.4173], ["N", 0.5, 0.0, 0.4173], ["N", 0.6667, 0.3333, 0.4173], ["N", 0.8333, 0.6667, 0.4173], ["N", 0.8333, 0.1667, 0.4173], ["Ga", 0.0, 0.5, 0.3757], ["Ga", 0.1667, 0.8333, 0.3757], ["Ga", 0.0, 0.0, 0.3757], ["Ga", 0.1667, 0.3333, 0.3757], ["Ga", 0.3333, 0.6667, 0.3757], ["Ga", 0.3333, 0.1667, 0.3757], ["Ga", 0.5, 0.5, 0.3757], ["Ga", 0.6667, 0.8333, 0.3757], ["Ga", 0.5, 0.0, 0.3757], ["Ga", 0.6667, 0.3333, 0.3757], ["Ga", 0.8333, 0.6667, 0.3757], ["Ga", 0.8333, 0.1667, 0.3757], ["N", 0.1667, 0.6667, 0.3621], ["N", 0.3333, 1.0, 0.3621], ["N", 0.1667, 0.1667, 0.3621], ["N", 0.3333, 0.5, 0.3621], ["N", 0.5, 0.8333, 0.3621], ["N", 0.5, 0.3333, 0.3621], ["N", 0.6667, 0.6667, 0.3621], ["N", 0.8333, 1.0, 0.3621], ["N", 0.6667, 0.1667, 0.3621], ["N", 0.8333, 0.5, 0.3621], ["N", 0.0, 0.8333, 0.3621], ["N", 1.0, 0.3333, 0.3621], ["H", 0.3333, 1.0, 0.3404], ["H", 0.1667, 0.1667, 0.3404], ["H", 0.3333, 0.5, 0.3404], ["H", 0.5, 0.8333, 0.3404], ["H", 0.6667, 0.6667, 0.3404], ["H", 0.6667, 0.1667, 0.3404], ["H", 0.8333, 0.5, 0.3404], ["H", 0.0, 0.8333, 0.3404], ["H", 1.0, 0.3333, 0.3404], ["Ga", 0.0015, 0.498, 0.9954], ["Ga", 0.1683, 0.8352, 0.001], ["Ga", 0.9927, 0.9939, 0.0021], ["Ga", 0.166, 0.3347, 0.0037], ["Ga", 0.3419, 0.6738, 0.9987], ["Ga", 0.3254, 0.1667, 0.9982], ["Ga", 0.5066, 0.5075, 0.9982], ["Ga", 0.6689, 0.843, 0.0037], ["Ga", 0.4958, 0.0035, 0.0035], ["Ga", 0.6665, 0.3301, 0.9967], ["Ga", 0.8366, 0.6698, 0.9988], ["Ga", 0.8413, 0.1677, 0.0016], ["N", 0.1693, 0.6656, 0.0116], ["N", 0.3283, 0.0057, 0.015], ["N", 0.1615, 0.1642, 0.0144], ["N", 0.3384, 0.5033, 0.0124], ["N", 0.4996, 0.8367, 0.016], ["N", 0.4996, 0.3346, 0.0109], ["N", 0.6704, 0.6723, 0.0129], ["N", 0.8353, 0.0049, 0.0172], ["N", 0.673, 0.1711, 0.0126], ["N", 0.8331, 0.4988, 0.0114], ["N", 0.9989, 0.8303, 0.0146], ["N", 0.0008, 0.3376, 0.0144], ["Ga", 0.1666, 0.6656, 0.0539], ["Ga", 0.3316, 0.0009, 0.0557], ["Ga", 0.1662, 0.1654, 0.0555], ["Ga", 0.3353, 0.5017, 0.0548], ["Ga", 0.4993, 0.8332, 0.0563], ["Ga", 0.4999, 0.3331, 0.0538], ["Ga", 0.6678, 0.6671, 0.0549], ["Ga", 0.834, 0.0011, 0.057], ["Ga", 0.6684, 0.1683, 0.0548], ["Ga", 0.8338, 0.4995, 0.0536], ["Ga", 0.9994, 0.8323, 0.0555], ["Ga", 0.9995, 0.3345, 0.0554], ["N", 0.0, 0.5, 0.0688], ["N", 0.1667, 0.8333, 0.0688], ["N", 0.0, 0.0, 0.0688], ["N", 0.1667, 0.3333, 0.0688], ["N", 0.3333, 0.6667, 0.0688], ["N", 0.3333, 0.1667, 0.0688], ["N", 0.5, 0.5, 0.0688], ["N", 0.6667, 0.8333, 0.0688], ["N", 0.5, 0.0, 0.0688], ["N", 0.6667, 0.3333, 0.0688], ["N", 0.8333, 0.6667, 0.0688], ["N", 0.8333, 0.1667, 0.0688], ["Ga", 0.0, 0.5, 0.1104], ["Ga", 0.1667, 0.8333, 0.1104], ["Ga", 0.0, 0.0, 0.1104], ["Ga", 0.1667, 0.3333, 0.1104], ["Ga", 0.3333, 0.6667, 0.1104], ["Ga", 0.3333, 0.1667, 0.1104], ["Ga", 0.5, 0.5, 0.1104], ["Ga", 0.6667, 0.8333, 0.1104], ["Ga", 0.5, 0.0, 0.1104], ["Ga", 0.6667, 0.3333, 0.1104], ["Ga", 0.8333, 0.6667, 0.1104], ["Ga", 0.8333, 0.1667, 0.1104], ["N", 0.1667, 0.6667, 0.1241], ["N", 0.3333, 1.0, 0.1241], ["N", 0.1667, 0.1667, 0.1241], ["N", 0.3333, 0.5, 0.1241], ["N", 0.5, 0.8333, 0.1241], ["N", 0.5, 0.3333, 0.1241], ["N", 0.6667, 0.6667, 0.1241], ["N", 0.8333, 1.0, 0.1241], ["N", 0.6667, 0.1667, 0.1241], ["N", 0.8333, 0.5, 0.1241], ["N", 0.0, 0.8333, 0.1241], ["N", 1.0, 0.3333, 0.1241], ["Ga", 0.1667, 0.6667, 0.1657], ["Ga", 0.3333, 1.0, 0.1657], ["Ga", 0.1667, 0.1667, 0.1657], ["Ga", 0.3333, 0.5, 0.1657], ["Ga", 0.5, 0.8333, 0.1657], ["Ga", 0.5, 0.3333, 0.1657], ["Ga", 0.6667, 0.6667, 0.1657], ["Ga", 0.8333, 1.0, 0.1657], ["Ga", 0.6667, 0.1667, 0.1657], ["Ga", 0.8333, 0.5, 0.1657], ["Ga", 0.0, 0.8333, 0.1657], ["Ga", 1.0, 0.3333, 0.1657], ["N", 0.0, 0.5, 0.1793], ["N", 0.1667, 0.8333, 0.1793], ["N", 0.0, 0.0, 0.1793], ["N", 0.1667, 0.3333, 0.1793], ["N", 0.3333, 0.6667, 0.1793], ["N", 0.3333, 0.1667, 0.1793], ["N", 0.5, 0.5, 0.1793], ["N", 0.6667, 0.8333, 0.1793], ["N", 0.5, 0.0, 0.1793], ["N", 0.6667, 0.3333, 0.1793], ["N", 0.8333, 0.6667, 0.1793], ["N", 0.8333, 0.1667, 0.1793], ["Ga", 0.0, 0.5, 0.2209], ["Ga", 0.1667, 0.8333, 0.2209], ["Ga", 0.0, 0.0, 0.2209], ["Ga", 0.1667, 0.3333, 0.2209], ["Ga", 0.3333, 0.6667, 0.2209], ["Ga", 0.3333, 0.1667, 0.2209], ["Ga", 0.5, 0.5, 0.2209], ["Ga", 0.6667, 0.8333, 0.2209], ["Ga", 0.5, 0.0, 0.2209], ["Ga", 0.6667, 0.3333, 0.2209], ["Ga", 0.8333, 0.6667, 0.2209], ["Ga", 0.8333, 0.1667, 0.2209], ["N", 0.1667, 0.6667, 0.2345], ["N", 0.3333, 1.0, 0.2345], ["N", 0.1667, 0.1667, 0.2345], ["N", 0.3333, 0.5, 0.2345], ["N", 0.5, 0.8333, 0.2345], ["N", 0.5, 0.3333, 0.2345], ["N", 0.6667, 0.6667, 0.2345], ["N", 0.8333, 1.0, 0.2345], ["N", 0.6667, 0.1667, 0.2345], ["N", 0.8333, 0.5, 0.2345], ["N", 0.0, 0.8333, 0.2345], ["N", 1.0, 0.3333, 0.2345], ["H", 0.3333, 1.0, 0.2562], ["H", 0.1667, 0.1667, 0.2562], ["H", 0.3333, 0.5, 0.2562], ["H", 0.5, 0.8333, 0.2562], ["H", 0.6667, 0.6667, 0.2562], ["H", 0.6667, 0.1667, 0.2562], ["H", 0.8333, 0.5, 0.2562], ["H", 0.0, 0.8333, 0.2562], ["H", 1.0, 0.3333, 0.2562], ["O", 0.8806, 0.2322, 0.7316], ["Al", 0.7942, 0.7324, 0.6897], ["Al", 0.5315, 0.7553, 0.8793], ["O", 0.6846, 0.4941, 0.9069], ["Al", 0.2685, 0.3068, 0.9355], ["Al", 0.4671, 0.6266, 0.9353], ["Al", 0.5167, 0.2692, 0.7408], ["O", 0.0444, 0.6626, 0.7438], ["O", 0.3485, 0.4537, 0.8634], ["O", 0.1917, 0.1034, 0.677], ["O", 0.6587, 0.0586, 0.9259], ["O", 0.348, 0.0015, 0.9177], ["B", 0.6347, 0.8316, 0.6634], ["O", 0.0445, 0.2788, 0.7864], ["O", 0.0221, 0.3168, 0.6769], ["O", 0.4685, 0.4168, 0.6369], ["Al", 0.3419, 0.2339, 0.6553], ["O", 0.1262, 0.2078, 0.7271], ["B", 0.4403, 0.5468, 0.8413], ["O", 0.8336, 0.6824, 0.7232], ["O", 0.2866, 0.416, 0.7643], ["Al", 0.9868, 0.4858, 0.9215], ["Al", 0.4595, 0.4904, 0.781], ["Al", 0.5872, 0.1764, 0.6573], ["O", 0.9333, 0.3995, 0.7966], ["O", 0.8206, 0.3563, 0.9092], ["Al", 0.8814, 0.1755, 0.7678], ["Al", 0.4063, 0.0719, 0.8851], ["Al", 0.7038, 0.3843, 0.8795], ["B", 0.3211, 0.7992, 0.8608], ["O", 0.3457, 0.8943, 0.7348], ["O", 0.531, 0.6597, 0.7684], ["O", 0.1656, 0.9738, 0.8235], ["O", 0.5427, 0.5368, 0.9577], ["O", 0.8126, 0.9639, 0.9237], ["O", 0.5537, 0.3958, 0.8613], ["Al", 0.6332, 0.4512, 0.6524], ["O", 0.3135, 0.6477, 0.7577], ["O", 0.8351, 0.6474, 0.9585], ["O", 0.8446, 0.1712, 0.8714], ["O", 0.1535, 0.3157, 0.9644], ["O", 0.7374, 0.2234, 0.6782], ["Al", 0.2553, 0.515, 0.888], ["B", 0.2493, 0.1175, 0.8102], ["O", 0.9755, 0.6634, 0.8138], ["O", 0.5085, 0.015, 0.6371], ["O", 0.1536, 0.463, 0.7297], ["O", 0.9142, 0.9384, 0.9665], ["O", 0.4015, 0.1913, 0.817], ["Al", 0.9806, 0.7788, 0.7462], ["O", 0.8419, 0.4239, 0.8546], ["O", 0.6939, 0.3956, 0.8068], ["B", 0.2464, 0.4997, 0.7504], ["Al", 0.2145, 0.7432, 0.7538], ["Al", 0.2973, 0.019, 0.7573], ["O", 0.9624, 0.7972, 0.6744], ["B", 0.7451, 0.0066, 0.8076], ["B", 0.8237, 0.9792, 0.9552], ["O", 0.5246, 0.6826, 0.845], ["B", 0.4687, 0.7247, 0.7579], ["Al", 0.09, 0.9507, 0.6527], ["Al", 0.3826, 0.2974, 0.8449], ["O", 0.4096, 0.9349, 0.8666], ["Al", 0.6799, 0.4995, 0.9436], ["O", 0.0006, 0.462, 0.9581], ["Al", 0.0486, 0.3028, 0.7138], ["O", 0.899, 0.5105, 0.6821], ["O", 0.9846, 0.9946, 0.634], ["O", 0.1527, 0.3032, 0.6365], ["O", 0.7095, 0.8237, 0.6853], ["Al", 0.8638, 0.4878, 0.8174], ["O", 0.6518, 0.806, 0.6358], ["O", 0.5176, 0.3841, 0.7668], ["O", 0.0152, 0.6496, 0.9152], ["O", 0.2754, 0.1581, 0.9596], ["O", 0.0546, 0.3652, 0.8353], ["O", 0.4873, 0.1405, 0.7673], ["O", 0.1101, 0.8096, 0.6357], ["B", 0.684, 0.9582, 0.9118], ["O", 0.689, 0.3457, 0.7252], ["O", 0.6793, 0.9377, 0.8809], ["O", 0.5515, 0.8228, 0.9191], ["O", 0.435, 0.4665, 0.818], ["O", 0.5304, 0.8643, 0.6698], ["O", 0.0747, 0.4434, 0.892], ["O", 0.3575, 0.7658, 0.6325], ["Al", 0.6664, 0.2224, 0.9245], ["O", 0.2269, 0.1195, 0.7796], ["Al", 0.137, 0.0597, 0.853], ["O", 0.2271, 0.7498, 0.8399], ["O", 0.0607, 0.9261, 0.9228], ["O", 0.5418, 0.6245, 0.9004], ["Al", 0.9633, 0.6534, 0.6532], ["O", 0.4987, 0.2583, 0.6708], ["O", 0.992, 0.0125, 0.8722], ["O", 0.5796, 0.2097, 0.8918], ["O", 0.9902, 0.5145, 0.6353], ["O", 0.1444, 0.8449, 0.9628], ["O", 0.9035, 0.2355, 0.6353], ["O", 0.2977, 0.4882, 0.9234], ["Al", 0.1374, 0.2069, 0.7674], ["B", 0.0162, 0.3559, 0.808], ["Al", 0.517, 0.4576, 0.8928], ["O", 0.9488, 0.0547, 0.7639], ["O", 0.679, 0.5427, 0.6849], ["Al", 0.7906, 0.5155, 0.7097], ["O", 0.6569, 0.3317, 0.9559], ["O", 0.3431, 0.6984, 0.8781], ["O", 0.4014, 0.3259, 0.9147], ["O", 0.7019, 0.0126, 0.8343], ["B", 0.0318, 0.2748, 0.6489], ["O", 0.5331, 0.852, 0.7455], ["O", 0.804, 0.9239, 0.8028], ["Al", 0.7248, 0.2077, 0.7153], ["O", 0.6891, 0.3287, 0.6349], ["O", 0.4652, 0.9984, 0.9663], ["O", 0.2848, 0.1044, 0.6302], ["B", 0.0345, 0.2189, 0.9506], ["B", 0.8858, 0.9286, 0.7801], ["O", 0.3041, 0.1408, 0.8695], ["O", 0.576, 0.0547, 0.7205], ["Al", 0.1404, 0.8024, 0.8156], ["Al", 0.9478, 0.35, 0.8647], ["Al", 0.2328, 0.9997, 0.9408], ["Al", 0.1867, 0.0957, 0.714], ["B", 0.7505, 0.0488, 0.861], ["O", 0.6857, 0.9193, 0.9673], ["O", 0.9008, 0.1492, 0.9617], ["O", 0.9096, 0.8256, 0.7741], ["B", 0.4858, 0.9352, 0.7335], ["O", 0.0749, 0.1864, 0.925], ["O", 0.7317, 0.085, 0.7867], ["O", 0.7934, 0.6027, 0.6348], ["B", 0.4595, 0.8723, 0.6468], ["O", 0.3552, 0.1634, 0.7265], ["O", 0.4169, 0.7134, 0.9621], ["O", 0.1249, 0.9434, 0.7342], ["Al", 0.5438, 0.2709, 0.7942], ["Al", 0.9983, 0.7557, 0.9384], ["Al", 0.5242, 0.9021, 0.9494], ["O", 0.2306, 0.8601, 0.7814], ["Al", 0.9824, 0.0143, 0.908], ["Al", 0.8837, 0.3685, 0.6591], ["O", 0.2026, 0.1996, 0.827]]}, "definitions": "The barrier for holes is the channel's valence edge less the insulator's, and that for electrons is the insulator's conduction edge less the channel's. By our own rule, the glass's valence edge passes over one filled level for every 20 anions, which in oxides usually puts it 0.2 to 0.7 eV under the highest, and with nitrogen can put it further. Its conduction edge passes over up to as many empty levels that are spread over fewer than ten atoms.", "run_times": ["r²SCAN and HSE06 on the channel's crystal (4 atoms): 11 s on 16 vCPUs (Intel Xeon).", "melt, quench and vibrations of the glass with PET-MAD, 6 runs (125 atoms): 1,975 to 2,068 s each on 4 vCPUs (AMD EPYC).", "r²SCAN relaxation of the glass in the DFT code, 6 runs (125 atoms): 173 to 475 s each on 16 vCPUs (AMD EPYC, Intel Xeon).", "levels of the glass in the DFT code, once with HSE06 and twice with dielectric-dependent PBE0, 6 runs (125 atoms): 209 to 806 s each on 16 vCPUs (AMD EPYC).", "melt and quench of the insulator on the channel with PET-MAD, 10 runs (312 atoms): 1,537 to 1,995 s each on 16 vCPUs (AMD EPYC).", "r²SCAN relaxation of the stack in the DFT code, 10 runs (402 atoms): 448 to 1,365 s each on 16 vCPUs (AMD EPYC, Intel Xeon)."]}